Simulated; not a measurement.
{"title": "Selective deposition: HfCp(NMe₂)₃ [(cyclopentadienyl)tris(dimethylamido)hafnium] on a layer of the inhibitor CF₃COOH [trifluoroacetic acid] on bare W(110)", "layer": {"each_molecule_binds_by": "CF₃COOH → C₂OF₃* + O* + ½ H₂", "molecules_in_the_full_cell": 5, "molecules_per_nm2": 3.4, "note": "The layer is taken as given here, whether or not it would form and last at a process's temperature."}, "notation": "A star marks what is bound to the surface, and an inhibitor's group is written as its formula in square brackets.", "series": [{"series": "Selective deposition: HfCp(NMe₂)₃ [(cyclopentadienyl)tris(dimethylamido)hafnium] on a layer of CF₃COOH [trifluoroacetic acid] on each surface", "what_changes": "the surface"}, {"series": "Selective deposition: each precursor on a layer of CF₃COOH [trifluoroacetic acid] on bare W(110)", "what_changes": "the precursor"}, {"series": "Selective deposition: HfCp(NMe₂)₃ [(cyclopentadienyl)tris(dimethylamido)hafnium] on a layer of each inhibitor on bare W(110)", "what_changes": "the inhibitor"}], "method": {"slab": "The slab was cut from the bulk crystal, with 4 atomic layers. The lowest 2 are held at the bulk's places. Its pattern was then repeated in a wider cell. Learned potentials proposed the layer's packing. For this record DFT relaxed all but the 42 held atoms of the slab's 119 (W₈₄C₁₀O₁₀F₁₅), in a periodic cell of 12.94 by 12.94 Å at 118° (1.48 nm²) that is 30 Å high. Those atoms and that height are the full layer's.", "dft": "Plane-wave PAW DFT, with a cutoff of 570 eV (around which the plane waves fade out), a 2×2 mesh of k-points shifted from Γ by 0.5 and 0.5 of a step, Gaussian smearing of 0.2 eV and a dipole correction. Each gas is one molecule in a box, at the same cutoff. Structures were converged on r²SCAN+rVV10's own forces, to 0.05 eV/Å, or at worst 0.1, unless a doubt says otherwise, by our optimiser, in which a learned potential only chooses the next point. Each energy is then a single point with a search for lower electronic states, magnetic ones included. The values in optB88-vdW and rev-vdW-DF2 are such single points on r²SCAN+rVV10's structures, and not those methods' own minima or saddles.", "search": "The structures were proposed by the potential PET-MAD (PET-MAD-S 1.6, learned from r²SCAN without spin), with D3(BJ) added. For binding, the whole precursor was dropped on the layer from up to 32 starts, and the lowest were briefly annealed with the layer. A reaction's own start counts as bound too, unless the potential's way in to it has a hump that would hinder it. A lower start behind such a hump is noted, or listed as a reaction if it binds by over 1.8 eV. Each search's energies count from the lowest, in DFT, of a few forms of the layer alone, among them any lower one that it had itself made. These reactions were searched, unless a note says otherwise: the sort that is fastest on the clean face and up to two others, at the roomiest places that the layer leaves, and the likeliest of a few sorts of attack on the inhibitor. For each, the precursor was lowered into the layer from up to 32 starts, held with its bonds half made, and annealed. The lowest structures were climbed to saddles, or scanned along those bonds. Where the top was low, the precursor was also drawn back out by stages, to look for a higher point on its way in. DFT then converged the best path's top and its products, but didn't follow the path between them. A saddle has a negative curvature in DFT along the reacting bonds, and may have soft unstable motions besides. Where none was reached, the top is a structure that springs held, without the springs' energy, which can lie above or below the true saddle. Where the way in has a top too, the values are for the one whose free energy at 500 K is estimated to be higher, and each rate takes whichever is higher by its own method and temperature. A second learned potential also annealed some of the best structures, and its structure is used where DFT found that clearly lower. A lower pose or path, or another reaction altogether, may exist.", "states": "All of these are r²SCAN+rVV10's, unless a key names another method. An atom's number is its place in the cell, and a bonded neighbour is any atom within about 1.3 times the sum of the covalent radii, which at a saddle can be a mere contact. Energies count from the surface before the step, with any arriving gas far away. The dipole is the whole cell's, and is positive where its positive end is on top. The room above a site is the mean distance to the inhibitors' nearest heavy atom from points 1.5, 3 and 4.5 Å above it, each counted up to 6 Å. Positions are those of the precursor and the atoms that hold it, with the vacuum along +z.", "rates": "Rates are by transition-state theory, from each named method's energies on r²SCAN+rVV10's structures, with a value for each temperature. The spread is the range of the methods' logarithms. rev-vdW-DF2 and optB88-vdW are close kin, so their agreement shows little. Gases are ideal, with their translation, rigid rotation, symmetry number and spin. Estimated vibrations come from a rule of ours, which turns a gas's rigid motions into soft vibrations and is fitted to calculated ones, so their prefactors are only typical ones. On 919 calculated states, most of them outside that fit, it misses the free energy's thermal part by 12% on average (about 13-fold in a rate at 280 °C), and by far more with bulky ligands, so it's shifted to match a like calculated state where there is one. For a bulky precursor that is bonded or reacting on an insulator's layer, that shift instead comes from fits of ours to how tightly its structure is held, made on about 4,000 calculated states. With each face left out in turn, they miss those states' thermal part by 5% on average (about threefold in a rate at 250 °C). They're less sure in the most crowded states, and at a top that is no saddle. On a conductor's layer the same fits are used, and are less sure, since they were made on insulators. They're corrected there by half of their mean miss on the clean face, for that precursor or else for others. Every site is taken to cover 0.2 nm², to match the calculated one, to ignore its neighbours and to trap each molecule that strikes it while it's empty. Desorption follows from that by detailed balance. “At once” marks a constant over kT/h, about 10¹³ s⁻¹, where this theory fails and no spread is given. A reaction's rate is how fast an unreacted site is converted for good, if that were its only reaction. A product can fall back until its by-product leaves, or until a further step uses it up, which is assumed to take a second. Only the time that a site spends unreacted is counted, so a rate can exceed that step's. A reaction with no barrier, whose product lies below the bound molecule, is taken straight from the gas, with no wait as that molecule, so its rate is an upper limit. An H atom that splits off an arriving molecule on a metal is assumed not to return. The rate includes the wait for a molecule, so it can't exceed the collisions, and methods that all reach that limit may still differ on the barrier. Tunnelling, other conformers and a weakly bound molecule's free gliding are left out, so the spread isn't the whole error. These are single steps on an ideal face, and not rates of growth."}, "known_errors": ["This method's transition states missed our check against measurements: r²SCAN+rVV10 put 18 of 19, mostly of small molecules on silicon and metals, lower against the gas than experiments do, and was off by 0.38 eV on average (76% of their mean size, or 3.7 decades in a rate at 250 °C), and rev-vdW-DF2 by 0.30 eV (59%). A second check judged r²SCAN+rVV10's mean errors by pass marks that we fixed beforehand. Its measurements are mostly of small molecules, and its desorptions mostly of weakly bound ones, near 200 K. The 55 free-energy barriers to desorption from metals were 22% off, mostly too high, which passes, but is no better than guessing one value for all (rev-vdW-DF2 was 30% off, mostly too low, and misses). Without Au and Ag r²SCAN+rVV10's error is 32%, which would miss. The 31 on bare oxides and graphite were 18% off, which passes (rev-vdW-DF2 was 29% off, and misses). The 20 prefactors of desorption were 1.5 decades off, mostly too high, which only just passes, but is no better than guessing one value for all. The 16 free-energy barriers to a first reaction on metals were 26% off, mostly too low, which misses (rev-vdW-DF2 was 26% off, mostly too low, and misses). The 14 free-energy barriers to a layer's decomposition on metals were 51% off, mostly too high, which misses, and is no better than guessing one value for all (rev-vdW-DF2 was 50% off, and misses). The worst was four times too high, in a perfect layer that left its fragments no free site, and 3 more layers gave no value. The 10 chances that a precursor reacts at a collision were 4.2 decades off, too high in 8, which misses, and is no better than guessing one value for all (rev-vdW-DF2 was 4.0 decades off, too high in 8, and misses). About half of those references are our estimates from the dose that saturates a face, whereas the calculation is for its best site. The 12 chances that H₂ or CH₄ reacts at a collision with a metal were 1.6 decades off, too high in 12, which passes (rev-vdW-DF2 was 1.0 decades off, too high in 10, and passes). The 43 full layers' densities were 27% off, which misses. On metals the outcome was right for 42 of 43 molecules that react on heating, and 18 of 27 that leave whole, which misses. Another 5 of its slowest cases hadn't ended. No rate was checked for a precursor of Mo, Ru or Hf, on a native oxide, or for any precursor on a layer.", "The layer is one packing in a small periodic cell, on an ideal slab, and a missing molecule repeats in every cell. A real layer has a range of gaps, and boundaries and dirt, and can spread aside to make room. A co-reactant can also change it, as by hydrolysing a silane's remaining ligands. So these numbers don't say whether a real film grows. No barrier in a layer has been checked against a measurement.", "Forty cases on layers were searched again, from another seed and with twice the effort. In r²SCAN+rVV10, 76 bound states moved by 0.06 eV on average (5% of the binding), and three were lower by 0.2 to 0.9 eV. 126 reactions' tops moved by 0.15 eV (13% of their mean distance from the gas's level): 12 were lower by 0.2 to 1.3 eV, and 14 higher by 0.2 to 1.0. So the fastest rate at 250 °C moved over a hundredfold on 17 of 75 faces. Both searches share their potentials and their rules for sites, and can miss the same path.", "Outside the rates, energies are electronic ones, extrapolated to no smearing, with no zero-point, thermal or entropy terms and no spin–orbit coupling. They hold for this slab and coverage, and the slab's size wasn't varied for this case.", "These are calculated steps on ideal slabs, and no forecast of whether or where a film grows, even where the methods agree. A rule that we built on such steps called 22 of 50 published cases of selective deposition rightly (44%), where always saying “no selectivity” gets 25."], "on_the_full_layer": {"the_layer_alone": {"room_above_the_roomiest_site_Å": 2.4, "work_function_eV": 5.98, "dipole_e_Å": -0.77}, "binding": {"doubts": ["Some of these results are doubtful; see the notes after them."], "value": {"quantity": "adsorption energy of the whole precursor, which is negative where it binds", "eV": {"r²SCAN+rVV10": -1.31, "optB88-vdW": -1.53, "rev-vdW-DF2": -1.15}, "agreement": "The slab's 3 methods with dispersion agree on the sign, and span 0.38 eV, or 29% of r²SCAN+rVV10's value."}, "held_by": "the charge that it has traded with the surface, with no bond or hydrogen bond, going by distances", "shortest_distances_Å": {"its H to the face's W": 2.94}, "height_of_its_Hf_above_the_undisturbed_layer's_highest_heavy_atom_Å": 2.2, "bader_charge_of_the_bound_molecule_e": 0.48, "notes_on_the_results": {"doubts": ["The bound precursor is partly or wholly an ion, with no bond to the face or the layer. Such ions repel, so this binding holds only for about one to a cell, and doesn't show that they would fill the sites. No hybrid checked that transfer of charge, which semilocal functionals tend to overstate."]}}, "reactions": [{"sort": "scission of one of its C–H bonds", "equation": "HfCp(NMe₂)₃ → C₁₁H₂₂HfN₃* + H*, by C–H scission", "outcome": "DFT converged a saddle, which in the learned potential leads from the whole precursor to the products. On the way in between the inhibitors, the potential found no hump that lay above both its own top of the reaction and a level 1.1 eV under the gas. That top lies below the bound precursor, so no barrier from there was found.", "doubts": ["Some of these results are doubtful; see the notes after them."], "values": [{"quantity": "energy of the saddle, from the layer and the gas apart", "eV": {"r²SCAN+rVV10": -1.4, "optB88-vdW": -1.56, "rev-vdW-DF2": -1.18}, "agreement": "The slab's 3 methods with dispersion agree on the sign, and span 0.38 eV, or 27% of r²SCAN+rVV10's value."}, {"quantity": "that top less the same reaction's on the clean face, each from its own reactants apart, in its own cell and at its own best site, which needn't be the same one", "eV": {"r²SCAN+rVV10": 2.55, "optB88-vdW": 1.41, "rev-vdW-DF2": 2.15}, "agreement": "The slab's 3 methods with dispersion agree on the sign, and span 1.14 eV, or 45% of r²SCAN+rVV10's value."}, {"quantity": "reaction energy with all the products on the surface, from the layer and the gas apart", "eV": {"r²SCAN+rVV10": -1.95, "optB88-vdW": -2.11, "rev-vdW-DF2": -1.73}, "agreement": "The slab's 3 methods with dispersion agree on the sign, and span 0.38 eV, or 19% of r²SCAN+rVV10's value."}], "states": [{"state": "the reaction's top", "energy_eV": -1.4, "lengths_Å": {"C142–H148": 1.35, "H148–W78": 2.2, "C142–W78": 3.37}, "height_of_its_Hf_above_the_undisturbed_layer's_highest_heavy_atom_Å": 1.8, "bonded_neighbours_Å": {"W78": "O91 2.01, 10 W at 2.62 to 3.17", "C142": "H147 1.09, H146 1.09, H148 1.35, N141 1.35", "H148": "C142 1.35, W66 2.13"}, "bader_charges_e": {"W78": 0.42, "C142": 0.49, "H148": -0.19}, "work_function_eV": 4.64, "dipole_e_Å": 0.33}, {"state": "the products on the surface", "energy_eV": -1.95, "lengths_Å": {"C142–H148": 2.91, "H148–W78": 2.14, "C142–W78": 4.14}, "height_of_its_Hf_above_the_undisturbed_layer's_highest_heavy_atom_Å": 2.2, "bonded_neighbours_Å": {"W78": "O91 2.00, H148 2.14, 10 W at 2.64 to 3.17", "C142": "H147 1.09, H146 1.09, N141 1.28", "H148": "W66 1.89, W82 2.04, W78 2.14"}, "bader_charges_e": {"W78": 0.44, "C142": 0.75, "H148": -0.45}, "work_function_eV": 3.7, "dipole_e_Å": 1.11}], "positions_Å": {"the reaction's top": "W66 -0.64 8.14 12.63; W78 -3.06 7.12 12.59; Hf120 -1.39 8.81 18.32; C121 -0.27 7.66 20.24; C122 -0.22 6.71 19.18; C123 -1.54 6.33 18.87; C124 -2.41 7.03 19.74; C125 -1.63 7.85 20.59; H126 0.58 8.15 20.69; H127 0.67 6.36 18.68; H128 -1.83 5.63 18.10; H129 -3.49 6.95 19.75; H130 -2.00 8.51 21.36; C131 1.82 9.02 17.89; N132 0.43 9.40 17.75; C133 0.29 10.55 16.85; H134 2.44 9.89 18.16; H135 2.21 8.63 16.94; H136 1.94 8.26 18.65; H137 -0.76 10.78 16.64; H138 0.77 10.34 15.89; H139 0.75 11.45 17.28; C140 -3.70 7.76 16.56; N141 -2.30 8.11 16.49; C142 -1.58 7.39 15.61; H143 -4.22 8.41 17.27; H144 -3.85 6.71 16.84; H145 -4.18 7.92 15.59; H146 -1.86 6.34 15.47; H147 -0.51 7.56 15.64; H148 -1.85 7.74 14.33; C149 -3.79 10.31 19.44; N150 -2.44 10.44 18.93; C151 -2.01 11.82 18.99; H152 -3.87 10.68 20.47; H153 -4.12 9.27 19.44; H154 -4.50 10.88 18.82; H155 -2.09 12.21 20.02; H156 -0.97 11.93 18.68; H157 -2.63 12.46 18.35"}, "notes_on_the_results": {"doubts": ["Its product has a HfC₁₁H₂₂N₃ with no bond to the face or the layer. Whether that would stay wasn't calculated."]}}, {"sort": "the reaction of a pose as DFT relaxed it", "equation": "HfCp(NMe₂)₃ → its products* (C–H parted)", "outcome": "A pose that the learned potential had reached from the gas, with springs keeping the precursor whole, reacted as DFT relaxed it. No barrier before that pose was searched for.", "doubts": ["Some of these results are doubtful; see the notes after them."], "values": [{"quantity": "reaction energy with all the products on the surface, from the layer and the gas apart", "eV": {"r²SCAN+rVV10": -1.95, "optB88-vdW": -2.1, "rev-vdW-DF2": -1.72}, "agreement": "The slab's 3 methods with dispersion agree on the sign, and span 0.38 eV, or 19% of r²SCAN+rVV10's value."}], "states": [{"state": "the products on the surface", "energy_eV": -1.95, "height_of_its_Hf_above_the_undisturbed_layer's_highest_heavy_atom_Å": 2.2, "bonded_neighbours_Å": {"Hf120": "N132 1.98, N150 2.02, N141 2.25, C125 2.47, C121 2.48, C124 2.49, C123 2.53, C122 2.53, C133 2.74"}, "bader_charges_e": {"Hf120": 2.31}, "work_function_eV": 3.92, "dipole_e_Å": 0.93}], "notes_on_the_results": {"doubts": ["Its product has a HfC₁₁H₂₂N₃ with no bond to the face or the layer. Whether that would stay wasn't calculated."]}}], "not_searched": ["No further reaction was searched, since in the learned potential the precursor reacts freely with the face itself."], "rates": {"celsius": [150, 250, 350], "gas_pressure_Pa": 10, "log10_collisions_with_a_site_per_second": [4.1, 4.1, 4.0], "the_whole_molecule": {"vibrations": "estimated", "entropy_of_adsorption_J_per_mol_K_at_250_C_and_1_bar": -215, "desorption": {"log10_prefactor_per_second_at_250_C": 19.1, "arrhenius_activation_energy_eV_at_250_C": {"r²SCAN+rVV10": 1.2, "rev-vdW-DF2": 1.03, "optB88-vdW": 1.42}, "log10_rate_constant_per_second": {"r²SCAN+rVV10": [4.8, 7.6, 9.4], "rev-vdW-DF2": [6.8, 9.2, 10.7], "optB88-vdW": [2.2, 5.4, 7.6], "spread": [4.6, 3.8, 3.1]}}, "log10_share_of_sites_taken_if_it_did_not_react": {"r²SCAN+rVV10": [-0.8, -3.5, -5.4], "rev-vdW-DF2": [-2.7, -5.1, -6.7], "optB88-vdW": [0.0, -1.4, -3.6], "spread": [2.7, 3.7, 3.1]}}, "reactions": [{"equation": "HfCp(NMe₂)₃ → C₁₁H₂₂HfN₃* + H*, by C–H scission", "note": "By r²SCAN+rVV10 at 350 °C its H could return within a second, so its rate holds only if that H is carried off.", "vibrations": "estimated", "over_its_transition_state_from_the_bound_molecule": {"log10_rate_constant_per_second": {"r²SCAN+rVV10": ["at once", "at once", "at once"], "rev-vdW-DF2": ["at once", "at once", "at once"], "optB88-vdW": ["at once", "at once", "at once"]}}, "log10_reverse_rate_constant_per_second": {"r²SCAN+rVV10": [4.9, 6.3, 7.2], "rev-vdW-DF2": [4.9, 6.3, 7.2], "optB88-vdW": [4.9, 6.2, 7.2], "spread": [0.0, 0.1, 0.0]}, "log10_chance_that_a_colliding_molecule_reacts_before_it_leaves": {"r²SCAN+rVV10": [0.0, 0.0, 0.0], "rev-vdW-DF2": [0.0, 0.0, 0.0], "optB88-vdW": [0.0, 0.0, 0.0], "spread": [0.0, 0.0, 0.0]}, "log10_rate_per_site_per_second_if_it_were_the_only_reaction": {"r²SCAN+rVV10": [4.1, 4.1, 4.0], "rev-vdW-DF2": [4.1, 4.1, 4.0], "optB88-vdW": [4.1, 4.1, 4.0], "spread": [0.0, 0.0, 0.0]}}, {"equation": "HfCp(NMe₂)₃ → its products* (C–H parted)", "note": "No barrier was found on the path to its product. By r²SCAN+rVV10 at 350 °C its product mostly falls back, so its rate rests on the assumed further step, and would be higher if that is quicker.", "vibrations": "estimated", "log10_rate_per_site_per_second_if_it_were_the_only_reaction": {"r²SCAN+rVV10": [4.1, 3.9, 1.3], "rev-vdW-DF2": [4.1, 2.3, -0.5], "optB88-vdW": [4.1, 4.1, 2.5], "spread": [0.0, 1.8, 3.0]}}]}}, "on_the_layer_with_one_molecule_missing": {"the_layer_alone": {"room_above_the_roomiest_site_Å": 2.6, "work_function_eV": 5.65, "dipole_e_Å": -0.5}, "binding": {"value": {"quantity": "adsorption energy of the whole precursor, which is negative where it binds", "eV": {"r²SCAN+rVV10": -1.46, "optB88-vdW": -1.55, "rev-vdW-DF2": -1.22}, "agreement": "The slab's 3 methods with dispersion agree on the sign, and span 0.33 eV, or 23% of r²SCAN+rVV10's value."}, "held_by": "bonding of its C to the face's W", "shortest_distances_Å": {"its C to the face's W": 2.66}, "height_of_its_Hf_above_the_undisturbed_layer's_highest_heavy_atom_Å": 1.3, "bader_charge_of_the_bound_molecule_e": 0.29}, "reactions": [{"sort": "scission of one of its C–H bonds", "equation": "HfCp(NMe₂)₃ → C₁₁H₂₂HfN₃* + H*, by C–H scission", "outcome": "DFT converged a saddle, which in the learned potential leads from the whole precursor to the products. On the way in between the inhibitors, the potential found no hump that lay above both its own top of the reaction and a level 1.1 eV under the gas.", "doubts": ["Some of these results are doubtful; see the notes after them."], "values": [{"quantity": "energy of the saddle, from the layer and the gas apart", "eV": {"r²SCAN+rVV10": -1.41, "optB88-vdW": -1.57, "rev-vdW-DF2": -1.25}, "agreement": "The slab's 3 methods with dispersion agree on the sign, and span 0.32 eV, or 23% of r²SCAN+rVV10's value."}, {"quantity": "barrier, from the bound precursor to the saddle", "eV": {"r²SCAN+rVV10": 0.05, "optB88-vdW": -0.03, "rev-vdW-DF2": -0.03}, "agreement": "The slab's 3 methods with dispersion lie on both sides of zero, and span 0.08 eV, about a value near zero."}, {"quantity": "that top less the same reaction's on the clean face, each from its own reactants apart, in its own cell and at its own best site, which needn't be the same one", "eV": {"r²SCAN+rVV10": 2.54, "optB88-vdW": 1.4, "rev-vdW-DF2": 2.08}, "agreement": "The slab's 3 methods with dispersion agree on the sign, and span 1.14 eV, or 45% of r²SCAN+rVV10's value."}, {"quantity": "reaction energy with all the products on the surface, from the layer and the gas apart", "eV": {"r²SCAN+rVV10": -1.84, "optB88-vdW": -2.04, "rev-vdW-DF2": -1.7}, "agreement": "The slab's 3 methods with dispersion agree on the sign, and span 0.34 eV, or 18% of r²SCAN+rVV10's value."}], "states": [{"state": "the reaction's top", "energy_eV": -1.41, "lengths_Å": {"C135–H141": 1.45, "H141–W70": 2.01, "C135–W70": 3.05}, "height_of_its_Hf_above_the_undisturbed_layer's_highest_heavy_atom_Å": 1.8, "bonded_neighbours_Å": {"W70": "H141 2.01, O105 2.08, 10 W at 2.66 to 3.15", "C135": "H140 1.09, H139 1.09, N134 1.34", "H141": "W70 2.01"}, "bader_charges_e": {"W70": 0.46, "C135": 0.51, "H141": -0.23}, "work_function_eV": 4.46, "dipole_e_Å": 0.48}, {"state": "the products on the surface", "energy_eV": -1.84, "lengths_Å": {"C135–H141": 3.04, "H141–W70": 1.88, "C135–W70": 3.51}, "height_of_its_Hf_above_the_undisturbed_layer's_highest_heavy_atom_Å": 2.0, "bonded_neighbours_Å": {"W70": "H141 1.88, O105 2.07, 10 W at 2.66 to 3.14", "C135": "H140 1.09, H139 1.09, N134 1.28", "H141": "W70 1.88, W79 2.03, W75 2.08"}, "bader_charges_e": {"W70": 0.51, "C135": 0.72, "H141": -0.47}, "work_function_eV": 3.83, "dipole_e_Å": 0.99}], "positions_Å": {"the reaction's top": "W70 4.61 7.66 12.68; Hf113 5.43 9.13 18.28; C114 3.70 8.56 19.99; C115 3.45 7.65 18.92; C116 4.57 6.80 18.81; C117 5.51 7.17 19.80; C118 4.96 8.25 20.54; H119 3.04 9.34 20.32; H120 2.58 7.63 18.29; H121 4.69 6.00 18.09; H122 6.46 6.69 19.98; H123 5.44 8.76 21.37; C124 2.64 10.60 17.37; N125 4.06 10.32 17.45; C126 4.84 11.12 16.51; H127 2.44 11.65 17.58; H128 2.25 10.38 16.37; H129 2.10 9.99 18.09; H130 5.92 10.89 16.59; H131 4.56 10.90 15.47; H132 4.73 12.19 16.67; C133 7.46 7.43 16.47; N134 6.20 8.13 16.53; C135 5.27 7.72 15.65; H136 8.08 7.67 17.34; H137 7.33 6.34 16.41; H138 8.02 7.75 15.58; H139 5.24 6.66 15.40; H140 4.29 8.20 15.73; H141 5.63 8.17 14.32; C142 8.06 9.67 19.68; N143 6.93 10.28 19.01; C144 7.00 11.73 19.11; H145 8.11 9.96 20.74; H146 8.01 8.58 19.64; H147 9.01 9.97 19.21; H148 6.98 12.05 20.16; H149 6.16 12.20 18.61; H150 7.92 12.11 18.67"}, "notes_on_the_results": {"doubts": ["Its product has a HfC₁₁H₂₂N₃ with no bond to the face or the layer. Whether that would stay wasn't calculated."]}}], "not_searched": ["No further reaction was searched, since in the learned potential the precursor reacts freely with the face itself."], "rates": {"celsius": [150, 250, 350], "gas_pressure_Pa": 10, "log10_collisions_with_a_site_per_second": [4.1, 4.1, 4.0], "the_whole_molecule": {"vibrations": "estimated", "entropy_of_adsorption_J_per_mol_K_at_250_C_and_1_bar": -225, "desorption": {"log10_prefactor_per_second_at_250_C": 19.6, "arrhenius_activation_energy_eV_at_250_C": {"r²SCAN+rVV10": 1.48, "rev-vdW-DF2": 1.25, "optB88-vdW": 1.58}, "log10_rate_constant_per_second": {"r²SCAN+rVV10": [1.9, 5.3, 7.6], "rev-vdW-DF2": [4.7, 7.6, 9.5], "optB88-vdW": [0.8, 4.4, 6.8], "spread": [3.9, 3.2, 2.7]}}, "log10_share_of_sites_taken_if_it_did_not_react": {"r²SCAN+rVV10": [0.0, -1.2, -3.5], "rev-vdW-DF2": [-0.7, -3.5, -5.5], "optB88-vdW": [0.0, -0.5, -2.8], "spread": [0.7, 3.0, 2.7]}}, "reactions": [{"equation": "HfCp(NMe₂)₃ → C₁₁H₂₂HfN₃* + H*, by C–H scission", "note": "By r²SCAN+rVV10 at 350 °C its H could return within a second, so its rate holds only if that H is carried off.", "vibrations": "estimated", "over_its_transition_state_from_the_bound_molecule": {"log10_prefactor_per_second_at_250_C": 13.1, "arrhenius_activation_energy_eV_at_250_C": {"r²SCAN+rVV10": 0.01}, "log10_rate_constant_per_second": {"r²SCAN+rVV10": ["at once", 13.0, 13.0], "rev-vdW-DF2": ["at once", "at once", "at once"], "optB88-vdW": ["at once", "at once", "at once"]}}, "log10_reverse_rate_constant_per_second": {"r²SCAN+rVV10": [6.7, 7.7, 8.5], "rev-vdW-DF2": [6.4, 7.5, 8.3], "optB88-vdW": [6.3, 7.4, 8.2], "spread": [0.4, 0.3, 0.3]}, "log10_chance_that_a_colliding_molecule_reacts_before_it_leaves": {"r²SCAN+rVV10": [0.0, 0.0, 0.0], "rev-vdW-DF2": [0.0, 0.0, 0.0], "optB88-vdW": [0.0, 0.0, 0.0], "spread": [0.0, 0.0, 0.0]}, "log10_rate_per_site_per_second": {"r²SCAN+rVV10": [4.1, 4.1, 4.0], "rev-vdW-DF2": [4.1, 4.1, 4.0], "optB88-vdW": [4.1, 4.1, 4.0], "spread": [0.0, 0.0, 0.0]}}]}}, "run_times": ["annealing of the layer with the learned potential PET-MAD and D3(BJ), 2 runs (112 to 119 atoms): 520 to 561 s each on 16 vCPUs (AMD EPYC).", "search for the precursor's poses on the layer with the learned potential PET-MAD and D3(BJ), 2 runs (150 to 157 atoms): 814 to 927 s each on 16 vCPUs (AMD EPYC).", "search for the precursor's reaction in the layer with the learned potential PET-MAD and D3(BJ), 2 runs (150 to 157 atoms): 1,654 to 2,196 s each on 16 vCPUs (AMD EPYC, Intel Xeon).", "r²SCAN+rVV10 relaxation of a molecule in the DFT code, with the learned potential PET-MAD choosing the steps (38 atoms): 128 s on 16 vCPUs (Intel Xeon).", "r²SCAN+rVV10 single point of a molecule in the DFT code, with a search for lower electronic states (38 atoms): 84 s on 16 vCPUs (AMD EPYC).", "r²SCAN+rVV10 relaxation, with the learned potential PET-MAD choosing the steps, 16 runs (112 to 157 atoms): 168 to 2,155 s each on 16 vCPUs (AMD EPYC, Intel Xeon).", "anneals by molecular dynamics, and relaxations with a learned potential, and not DFT, 6 runs (150 to 157 atoms): 135 to 187 s each on one shared H100.", "r²SCAN+rVV10 single point, with a search for lower electronic states, 9 runs (112 to 157 atoms): 1,177 to 3,941 s each on 16 vCPUs (AMD EPYC, Intel Xeon).", "r²SCAN+rVV10 search for a saddle in the DFT code, with the learned potential PET-MAD choosing the steps, 4 runs (150 to 157 atoms): 384 to 1,527 s each on 16 vCPUs (AMD EPYC, Intel Xeon).", "rev-vdW-DF2 single point, with a search for lower electronic states, 7 runs (112 to 157 atoms): 731 to 2,639 s each on 16 vCPUs (AMD EPYC, Intel Xeon).", "optB88-vdW single point, with a search for lower electronic states, 8 runs (112 to 157 atoms): 804 to 1,548 s each on 16 vCPUs (AMD EPYC, Intel Xeon).", "rev-vdW-DF2 single point of a molecule in the DFT code, with a search for lower electronic states (38 atoms): 29 s on 16 vCPUs (AMD EPYC).", "optB88-vdW single point of a molecule in the DFT code, with a search for lower electronic states (38 atoms): 33 s on 16 vCPUs (AMD EPYC).", "rev-vdW-DF2 single point, with a search for lower electronic states, 2 runs (157 atoms): 622 to 1,471 s each on 32 vCPUs (AMD EPYC, Intel Xeon).", "optB88-vdW single point, with a search for lower electronic states (157 atoms): 453 s on 32 vCPUs (AMD EPYC).", "a run of the DFT code that needed more memory (157 atoms): 1,264 s on 16 vCPUs (AMD EPYC)."]}